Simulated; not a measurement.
{"formula": "MgSO4", "space_group": "Cmcm", "property": "refractive index and optical absorption", "method": {"name": "r²SCAN by independent particles, moved to HSE06's gap, without excitons, local fields, phonons or spin–orbit coupling", "program": "dft", "known_error": "In our tests on 54 crystals with direct gaps over 1.2 eV, it missed the refractive index measured below the gap by 3% on average, while Abbe numbers were about a quarter too high, and absorption near the edge was often only half the measured."}, "notes": ["The onsets share the error of HSE06's gap. In our tests on 19 crystals other than halides to which it gave over 6 eV, HSE06 missed the measured gap, mostly an edge of absorption, by 0.65 eV on average, and was usually too narrow.", "The remaining notes are on the crystal's structure and ground state.", "The gap in r²SCAN is typically 20 to 30% too narrow, by our tests."], "values": {"refractive_index_at_long_wavelengths": 1.6, "electronic_permittivity": 2.56, "refractive_index_at_589_nm": 1.61, "refractive_index_at_589_nm_by_polarisation": {"along a": 1.6, "along b": 1.61, "along c": 1.62}, "birefringence_at_long_wavelengths": 0.019, "birefringence_at_589_nm": 0.019, "abbe_number": 92, "onset_of_direct_absorption_at_1_per_μm_eV": 9.21, "onset_above_band_gap_eV": 1.42, "onset_of_direct_absorption_at_10_per_μm_eV": 9.89, "direct_absorption_at_589_nm_per_μm": 0, "efficiency_of_an_ideal_solar_cell_0.5_μm_thick_by_direct_absorption_percent": 0.0}, "measured": ["Measured: refractive index 1.56 (orthorhombic, at 589 nm, single value)."], "structure": {"cell": {"a": 5.183, "b": 7.9, "c": 6.464}, "sites": [["Mg", "4a", 0, 0, 0], ["S", "4c", 0, 0.3509, 0.25], ["O", "8f", 0, 0.2492, 0.0622], ["O", "8g", 0.2346, 0.4622, 0.25]], "relaxed_in": "r²SCAN", "starting_structure": "a measured one from the Crystallography Open Database"}, "ground_state": {"method": "r²SCAN", "program": "dft", "energy_above_hull_meV_per_atom": 0, "magnetic_order": "none"}, "notes_on_the_results": {"notes": ["Every transition is moved up by 1.21 eV, which makes the least direct gap 7.87 eV, as in HSE06. The band gap in HSE06 is 7.79 eV, and without phonons nothing is absorbed between the two.", "The transition across r²SCAN's least direct gap, at Γ, is weak: its Kane energy 2|p|²/m is 0.04 eV, as a mean over polarisations (0.13 along a, 0.00 along b and 0.00 along c). The first transition at that point whose mean Kane energy is 1 eV or more lies 1.63 eV higher.", "Direct absorption that is under 1 per μm, but can still matter in a thick piece, begins at the least direct gap of 7.87 eV.", "Some polarisation reaches 1 per μm at 9.10 eV, and at 9.52 eV all of them do, a spread of 0.42 eV. By axis, it is first reached at 9.10 eV along a, 9.29 eV along b and 9.52 eV along c.", "Up to 15 eV, the mean ε₂, smoothed, has peaks of 5.6 at 11.8 eV and 3.3 at 13.8 eV."]}, "run_times": {"this_property": ["HSE06 single point with band energies (12 atoms, 48 k-points, bands at 1 k-point): 13 s on 16 vCPUs (AMD EPYC).", "r²SCAN single point with independent-particle optics, 2 runs (12 atoms, 144 k-points): 5 s (1 k-point for the optics, 25 empty bands) and 49 s (36 empty bands) on 4 vCPUs (AMD EPYC).", "Together these used 7.1 vCPU-minutes."]}}